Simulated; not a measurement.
{"series": "Ions by the loss of CO from M(CO)3(thf), in the gas", "what_changes": "the central atom, M", "about": "These values are gathered from the members' own records, and the series may have further members that aren't given here. A pair of members is compared in the methods that have both. The methods disagree on it if two put it in opposite orders, each by more than any stated margin, and it's otherwise too close to tell if one is within that margin. Signs are counted likewise. A percentage is null where the mean size is within the margin. Agreement between methods doesn't show that they're right.", "quantities": [{"quantity": "the threshold at 0 K of dissociative ionisation, in eV", "methods_and_checks": ["A threshold is the least energy that an electron has to bring for the parts at rest, with no barrier or resonance calculated, and a negative one means that the step gives out energy. Single points in PySCF, in a triple-zeta basis with diffuse functions (quadruple zeta for CCSD(T)), on ωB97X-D3(BJ) structures, with a shared spin–orbit shift and, unless the value is vertical, zero-point energy. A member may never have been made. Each ion has the lowest form that any start reached. Other isomers weren't searched for, and may lie lower. The check that follows covers only the members that are marked as within it. On 16 measured thresholds of dissociative ionisation (of halomethanes, three hydrides and three carbonyls), ωB97M-V is off by a mean of 0.25 eV (2.1%), which passes the limit of 3% that was set beforehand, as do its trends."], "members": [{"member": "e⁻ + Fe(CO)3(thf) → Fe(CO)2(thf)⁺ + CO + 2 e⁻", "note": "ωB97M-V lies 0.39 eV outside the other functionals' range for this value, so the main value is unsure. In smaller compounds of transition metals where it did so, CCSD(T) usually lay towards the others. In the reference determinant of B2GP-PLYP-D3(BJ), Fe(CO)3(thf) is a mixture of spins (⟨S²⟩ is 2.87, against 2.00 for a pure triplet), which makes B2GP-PLYP-D3(BJ) less sure.", "ωB97M-V": 6.74, "PBE0-D3(BJ)": 7.26, "r²SCAN-D4": 8.11, "B2GP-PLYP-D3(BJ)": 7.12}, {"member": "e⁻ + Ru(CO)3(thf) → Ru(CO)2(thf)⁺ + CO + 2 e⁻", "note": "ωB97M-V lies 0.41 eV outside the other functionals' range for this value, so the main value is unsure. In smaller compounds of transition metals where it did so, CCSD(T) usually lay towards the others.", "ωB97M-V": 7.7, "PBE0-D3(BJ)": 8.11, "r²SCAN-D4": 8.37, "B2GP-PLYP-D3(BJ)": 8.49}, {"member": "e⁻ + Ni(CO)3(thf) → Ni(CO)2(thf)⁺ + CO + 2 e⁻", "note": "ωB97M-V lies 0.37 eV outside the other functionals' range for this value, so the main value is unsure. In smaller compounds of transition metals where it did so, CCSD(T) usually lay towards the others. The double hybrid lies 1.09 eV outside the other functionals' range for this value. Either side may be wrong, as where one determinant describes a species badly.", "ωB97M-V": 7.07, "PBE0-D3(BJ)": 7.43, "r²SCAN-D4": 8.35, "B2GP-PLYP-D3(BJ)": 9.44}], "agreement": {"margin": 0.05, "all methods": {"on_each_member's_sign": {"agree": 3, "disagree": 0}, "on_each_pair's_order": {"agree": 2, "disagree": 1}}, "PBE0-D3(BJ) against ωB97M-V": {"on_each_member's_sign": {"agree": 3, "disagree": 0}, "on_each_pair's_order": {"agree": 3, "disagree": 0}, "mean_difference": 0.43, "mean_absolute_difference_as_percent_of_the_mean_size": 6.0, "mean_absolute_difference_in_changes_between_members_as_percent_of_their_mean_size": 16.7}, "r²SCAN-D4 against ωB97M-V": {"on_each_member's_sign": {"agree": 3, "disagree": 0}, "on_each_pair's_order": {"agree": 2, "disagree": 0, "too_close_to_tell": 1}, "mean_difference": 1.11, "mean_absolute_difference_as_percent_of_the_mean_size": 15.4, "mean_absolute_difference_in_changes_between_members_as_percent_of_their_mean_size": 72.9}, "B2GP-PLYP-D3(BJ) against ωB97M-V": {"on_each_member's_sign": {"agree": 3, "disagree": 0}, "on_each_pair's_order": {"agree": 2, "disagree": 1}, "mean_difference": 1.18, "mean_absolute_difference_as_percent_of_the_mean_size": 16.5, "mean_absolute_difference_in_changes_between_members_as_percent_of_their_mean_size": 207.3}}}, {"quantity": "the threshold at 0 K of dissociative attachment, with the electron on what remains, in eV", "methods_and_checks": ["A threshold is the least energy that an electron has to bring for the parts at rest, with no barrier or resonance calculated, and a negative one means that the step gives out energy. Single points in PySCF, in a triple-zeta basis with diffuse functions (quadruple zeta for CCSD(T)), on ωB97X-D3(BJ) structures, with a shared spin–orbit shift and, unless the value is vertical, zero-point energy. A member may never have been made. Each ion has the lowest form that any start reached. Other isomers weren't searched for, and may lie lower. Thresholds of attachment aren't checked against measurements."], "members": [{"member": "e⁻ + Fe(CO)3(thf) → Fe(CO)2(thf)⁻ + CO", "note": "In PBE0-D3(BJ), r²SCAN-D4 and B2GP-PLYP-D3(BJ) the second search's form of Fe(CO)2(thf)⁻ is lower than the one given, by up to 0.31 eV. The methods disagree on the spin of Fe(CO)2(thf)⁻: the quartet is lower in PBE0-D3(BJ) and r²SCAN-D4, by up to 0.35 eV. The relaxed Fe(CO)2(thf)⁻ is taken as the doublet in every method. Its own record has more doubts.", "ωB97M-V": 1.12, "PBE0-D3(BJ)": 1.33, "r²SCAN-D4": 1.75, "B2GP-PLYP-D3(BJ)": 1.9}, {"member": "e⁻ + Ru(CO)3(thf) → Ru(CO)2(thf)⁻ + CO", "ωB97M-V": 1.04, "PBE0-D3(BJ)": 1.14, "r²SCAN-D4": 1.09, "B2GP-PLYP-D3(BJ)": 0.89}, {"member": "e⁻ + Ni(CO)3(thf) → Ni(CO)2(thf)⁻ (as loosely held pieces) + CO", "note": "Ni(CO)2(thf)⁻ has 1 stretched or broken Ni–O bond (4.59 Å). Without the long bond, its pieces are C2NiO2 (Hirshfeld charge -0.91) and C4H8O (Hirshfeld charge -0.09). So this value isn't comparable with an intact ion's. The double hybrid lies 2.36 eV outside the other functionals' range for this value. Either side may be wrong, as where one determinant describes a species badly. In the reference determinant of B2GP-PLYP-D3(BJ), Ni(CO)2(thf)⁻ is a mixture of spins (⟨S²⟩ is 1.36, against 0.75 for a pure doublet), which makes B2GP-PLYP-D3(BJ) less sure.", "ωB97M-V": 0.88, "PBE0-D3(BJ)": 0.84, "r²SCAN-D4": 1.17, "B2GP-PLYP-D3(BJ)": 3.53}], "agreement": {"margin": 0.05, "all methods": {"on_each_member's_sign": {"agree": 3, "disagree": 0}, "on_each_pair's_order": {"agree": 1, "disagree": 2}}, "PBE0-D3(BJ) against ωB97M-V": {"on_each_member's_sign": {"agree": 3, "disagree": 0}, "on_each_pair's_order": {"agree": 3, "disagree": 0}, "mean_difference": 0.09, "mean_absolute_difference_as_percent_of_the_mean_size": 11.5, "mean_absolute_difference_in_changes_between_members_as_percent_of_their_mean_size": 104.2}, "r²SCAN-D4 against ωB97M-V": {"on_each_member's_sign": {"agree": 3, "disagree": 0}, "on_each_pair's_order": {"agree": 2, "disagree": 1}, "mean_difference": 0.323, "mean_absolute_difference_as_percent_of_the_mean_size": 31.9, "mean_absolute_difference_in_changes_between_members_as_percent_of_their_mean_size": 241.7}, "B2GP-PLYP-D3(BJ) against ωB97M-V": {"on_each_member's_sign": {"agree": 3, "disagree": 0}, "on_each_pair's_order": {"agree": 1, "disagree": 2}, "mean_difference": 1.09, "mean_absolute_difference_as_percent_of_the_mean_size": 117.8, "mean_absolute_difference_in_changes_between_members_as_percent_of_their_mean_size": 1166.7}}}]}